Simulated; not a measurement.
{"formula": "CrAlSi", "space_group": "Fdd2", "property": "optical response and colour of a metal", "method": {"name": "r²SCAN", "program": "dft", "known_error": "In our tests on 21 metals, its reflectance near 633 nm missed the measured one by 4 percentage points in the median, but by 19 to 28 in copper, TiN and AuAl₂, and in an earlier test by 38 in VN."}, "notes": ["The spectrum is that of independent particles, without local fields or spin–orbit coupling. The free electrons' damping isn't calculated, but taken as 0.1 eV. The transitions between bands are smeared by 0.1 eV, and their lifetimes, which would smooth peaks and dips, are left out.", "A reflectance is a flat surface's at normal incidence, and the colour is that of its mirror reflection in daylight. They and ε are means over polarisations. The film is free-standing and has that mean ε, and the sunlight is AM1.5G. The sphere is far smaller than the wavelength, and a value for a range is a mean over photon energy.", "These are the figures of the magnetic order that is given, and can change much with that order. The plasma energy and colour can be far off if the moments are false.", "The lowest plasmon is taken as the first energy at which ε₁ rises through zero with an ε₂ under 2, or under 5 if that zero is sharp. The strongest peak of energy loss can lie far higher. Over 8 eV ε₁ often grazes zero, so the plasmon can be many eV wide, and another zero could have counted. Its energy hasn't been tested against measurement.", "The remaining notes are on the crystal's structure and ground state.", "r²SCAN puts the magnetic metals Cr, Fe and Co too low in energy beside many of their compounds, so one that has been made can seem unstable, most of all where that element is among its competing phases.", "r²SCAN can give a metal moments that are too large, or that the real one lacks, and can choose the wrong order."], "structure": {"cell": {"a": 4.58, "b": 8.453, "c": 7.88}, "sites": [["Cr", "8a", 0, 0, 0], ["Al", "8a", 0, 0, 0.3338], ["Si", "8a", 0, 0, 0.6722]], "relaxed_in": "r²SCAN", "starting_structure": "a calculated one from the Alexandria database"}, "values": {"unscreened_plasma_energy_of_free_electrons_eV": 2.71, "least_unscreened_plasma_energy_over_polarisations_eV": 2.64, "polarisation_of_plasmon_and_onset": "none, as they are those of the mean ε", "lowest_plasmon_eV": 20.14, "interband_onset_eV": null, "reflectance_percent": {"450 nm": 42, "550 nm": 42, "633 nm": 45, "650 nm": 45}, "permittivity_at_633_nm": {"ε1": 9.7, "ε2": 16}, "interband_ε2": {"0.5 eV": 16, "0.75 eV": 12, "1 eV": 19, "1.25 eV": 26, "1.5 eV": 21, "2 eV": 16, "3 eV": 13, "5 eV": 24}, "colour_CIELAB": {"L*": 71, "a*": 2, "b*": 1, "C*": 2}, "sunlight_absorbed_by_an_opaque_piece_percent": 54, "daylight_through_a_10_nm_film_percent": 30, "width_of_hyperbolic_range_eV": 0.0, "absorption_of_a_small_sphere_in_water_um2_per_um3": {"400 to 700 nm": 9.3, "700 to 1350 nm": 4.1}, "mean_interband_ε2_from_800_to_2500_nm": 19}, "ground_state": {"method": "r²SCAN", "program": "dft", "energy_above_hull_meV_per_atom": 63, "magnetic_order": "ferromagnetic"}, "notes_on_the_results": {"notes": ["The free electrons' plasma energy is 2.71 eV (2.7 along a, 2.6 along b and 2.7 along c). The mean ε₁ first rises through zero at 0.48 eV, but with an ε₂ of 22 that is too damped to count as a plasmon. The lowest zero that is sharp, or has little loss, is the plasmon at 20.14 eV.", "Up to 8 eV, the mean ε₂ of the transitions between bands has local peaks of 26 at 1.3 eV and 24 at 4.9 eV. It is already over 1 at 0.3 eV, the lowest energy that is looked at, so no onset is given. A clear window, in which it stays under 1 just above the plasmon, is looked for only where the plasmon lies under 5 eV.", "At 633 nm, by axis, ε is 5.5 + 21i along a, 11 + 16i along b and 12 + 11i along c. Depending on the polarisation, it reflects 51% along a, 44% along b and 40% along c, a contrast of 11 points.", "The absorption of a small sphere of it in water has no strong, clear peak between 0.5 and 5 eV, but rises to 22 μm² per μm³ by 5 eV. The sphere's plasmon needs ε₁ near −3.5 and a small ε₂.", "From 4.97 eV to 5.19 eV, ε₁ is negative for one polarisation and positive for another, and that is the widest of several such stretches. But to count as hyperbolic it has to be larger in size than ε₂ in both, and no such range is 0.05 eV wide. Within that stretch it comes nearest at 5.05 eV, where ε is 1.1 + 25i along a, 1.7 + 20i along b and −2.3 + 26i along c."]}, "run_times": {"this_property": ["r²SCAN single point with independent-particle optics (6 atoms, 1,215 k-points, 57 bands, k·p interpolation between the k-points, spin-polarised): 2.3 min on 4 vCPUs (AMD EPYC)."]}}